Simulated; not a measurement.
{"reaction": "VCl4 + HF → VFCl3 + HCl", "what": "Exchange of Cl in vanadium tetrachloride with HF, in the gas", "about": "Each species is calculated as one uncharged molecule in vacuum, in its lowest form found, whatever its form in a real solid, liquid or vapour. Molecules are chosen to fill series, and some have never been made.", "series": ["Exchange of Cl in MCl4 with HF, in the gas", "Exchange of X in VX4 with HF, in the gas", "Exchange of Cl in VCl4 with a co-reactant, in the gas"], "method": {"program": "The DFT code, in Gaussian basis sets, with all electrons and scalar relativity (X2C).", "structures": "Shapes, conformers and spins were searched with the learned potential OrbMol-v2. The lowest few of each spin were then relaxed in PBE0-D3(BJ), which also gave the harmonic vibrations. That used x2c-TZVPPall on C and H, and the energies' basis on other atoms.", "energies": "Single points on those structures, each with a search for lower electronic states, in x2c-TZVPPall (quadruple zeta from K on) with added diffuse functions, and with no counterpoise correction. Open shells are unrestricted, and so is a singlet where that lowers it. Each species has the spin that is lowest in ωB97M-V, which is the main method. ωB97M(2) is a double hybrid. Its second-order term can fail badly for a partly filled d shell, above all in the first row.", "CCSD(T)": "On restricted Hartree–Fock orbitals, in x2c-TZVPPall, plus MP2's change on going to x2c-QZVPPall with added diffuse functions. Hf to Hg instead have cc-pwCVTZ-PP and cc-pwCVQZ-PP, with core potentials. The valence is correlated, with any shells just under it, and the rest is frozen. It isn't extrapolated to a complete basis.", "thermal_terms": "An ideal gas at 1 bar, of rigid rotors with PBE0-D3(BJ)'s unscaled harmonic vibrations. The entropy of modes under about 100 cm⁻¹ is damped by Grimme's formula. Only one conformer counts, so entropies and free energies of floppy molecules are rough. All the methods share these terms, and the spin–orbit shift.", "charges_and_bond_orders": "Intrinsic charges and spin populations come from the DFT code's own form of intrinsic atomic orbitals, and bond orders are Wiberg–Mayer indices in similar orbitals.", "spin_orbit_coupling": "Only degenerate radicals' first-order lowering is counted, from their PBE0 orbitals, or for a free atom from the DFT code's built-in PBE atom."}, "check_against_measurements": "This reaction counts as unchecked, as the check had too few cases like it. On 30 measured exchange enthalpies (nearly all the mean, per ligand, of replacing all of a centre's halides, methyls or hydrides with HF or water), ωB97M-V is off by a mean of 5 kJ/mol (11%), and passes the marks that were set beforehand.", "check_of_the_search": "Of 139 random reactions that were searched again, with 2.5 times the effort and other random starts, 0 of 263 species and 2 of 32 saddles came out over 4 kJ/mol lower. The largest fall in a barrier was 41 kJ/mol (13%). The reaction enthalpies moved by a mean of 0.1 kJ/mol (0.04%). That leaves out 1 whose repeat hadn't ended.", "products_less_reactants": {"enthalpy_at_298_K_kJ_per_mol": {"ωB97M-V": -15.8, "PBE0-D3(BJ)": -6.9, "r²SCAN-D4": -13.6, "ωB97M(2)": -4.7, "CCSD(T)": -3.1}, "agreement": "The 5 values leave its sign open, as at least one is within 4 kJ/mol of zero. They span 13 kJ/mol, or 80% of ωB97M-V's.", "its_parts_kJ_per_mol": {"ωB97M-V electronic energy": -10.3, "spin–orbit shift": -0.4, "PBE0-D3(BJ) zero-point energy": -4.8, "heating to 298 K": -0.3}, "PBE0-D3(BJ)_entropy_at_298_K_J_per_mol_K": 16, "ωB97M-V_Gibbs_energy_at_1_bar_kJ_per_mol": {"298 K": -21, "500 K": -24, "700 K": -27}, "D3(BJ)_dispersion's_part_of_PBE0's_value_kJ_per_mol": 4.6}, "barrier": {"path": "One step, in the reactant's spin, in which one molecule of the co-reactant binds to the centre, and passes a hydrogen to the leaving ligand's donor atom. No other mechanism was searched, and one may be faster. Any complex of the two reactants isn't calculated here. Where a Lewis acid meets a base such as NH3 or H2O, the barrier from their complex can be higher by 100 kJ/mol or more.", "search": "It's the lowest found in 16 tries with the learned potential OrbMol-v2, refined in PBE0-D3(BJ). It was followed downhill to both sides in PBE0-D3(BJ) too.", "check_against_measurements": "This kind of step is unchecked, as the check had no such case. A check on 9 measured activation energies (of β-hydride elimination from alkyls of B, Al and Ga, and of the decay of SiH4, Si2H6 and GeH4) missed its marks, as only 5 gave a saddle in PBE0. With ωB97M-V added for such saddles, 9 of the same cases give one, and ωB97M-V is off by a mean of 10 kJ/mol (6.3%), and most on Si2H6, whose saddle lies under its products. Its changes between like molecules are 83% off, and too few are clear for a verdict.", "from_the_separate_reactants_to_the_saddle_without_tunnelling": {"enthalpy_at_298_K_kJ_per_mol": {"ωB97M-V": 42.9, "PBE0-D3(BJ)": 39.6, "r²SCAN-D4": 27.2, "ωB97M(2)": 47.0, "CCSD(T)": 49.8}, "agreement": "The 5 values agree on its sign. They span 23 kJ/mol, or 53% of ωB97M-V's.", "its_parts_kJ_per_mol": {"ωB97M-V electronic energy": 52.2, "spin–orbit shift": 0.0, "PBE0-D3(BJ) zero-point energy": -3.9, "heating to 298 K": -5.4}, "PBE0-D3(BJ)_entropy_at_298_K_J_per_mol_K": -137, "ωB97M-V_Gibbs_energy_at_1_bar_kJ_per_mol": {"298 K": 84, "500 K": 112, "700 K": 140}, "D3(BJ)_dispersion's_part_of_PBE0's_value_kJ_per_mol": -5.5}, "saddle_in_PBE0-D3(BJ)": {"imaginary_wavenumber_cm⁻¹": 489, "breaking": [{"bond": "F–H", "length_Å": 1.162, "order": 0.34}, {"bond": "V–Cl", "length_Å": 2.493, "order": 0.39}], "forming": [{"bond": "Cl–H", "length_Å": 1.519, "order": 0.51}, {"bond": "V–F", "length_Å": 1.943, "order": 0.4}], "moving_hydrogen's_intrinsic_charge_e": 0.34, "centre's_intrinsic_charge_e": 1.27, "atoms_Å": "V 0.000 0.000 0.000; Cl 0.338 2.066 -0.462; Cl -0.463 0.065 2.069; Cl 1.952 -0.822 -0.118; Cl -1.068 -2.237 -0.270; F -1.299 0.014 -1.444; H -1.484 -1.105 -1.193"}}, "rates": {"method": "Transition-state theory for this one path, with no tunnelling or recrossing, for a free precursor molecule in 100 Pa of the co-reactant. It's capped where the step or its reverse would outrun the collisions of hard spheres 5 Å across. Where the two bind by over about 90 kJ/mol, most of the precursor can be held as their complex, and reacts more slowly than this. It's the forward rate alone, in the high-pressure limit, so a small molecule at a reactor's pressure can be far slower, and a surface far faster. The rates aren't checked against measurements, and an error of 10 kJ/mol changes one 8-fold at 300 °C. The methods share their entropies, whose error can be tenfold too, and isn't in the spread.", "200 °C": {"log10_of_the_rate_per_s": {"ωB97M-V": -1.9, "PBE0-D3(BJ)": -1.6, "r²SCAN-D4": -0.2, "ωB97M(2)": -2.4, "CCSD(T)": -2.7}, "spread_across_methods_in_powers_of_ten": 2.5, "in_ωB97M-V": {"set_by": "the saddle", "ΔH_kJ_per_mol": 42, "log10_of_the_prefactor_of_exp(−ΔH/RT)_per_s": 2.7}}, "300 °C": {"log10_of_the_rate_per_s": {"ωB97M-V": -1.0, "PBE0-D3(BJ)": -0.7, "r²SCAN-D4": 0.4, "ωB97M(2)": -1.4, "CCSD(T)": -1.7}, "spread_across_methods_in_powers_of_ten": 2.1, "in_ωB97M-V": {"set_by": "the saddle", "ΔH_kJ_per_mol": 42, "log10_of_the_prefactor_of_exp(−ΔH/RT)_per_s": 2.8}}, "400 °C": {"log10_of_the_rate_per_s": {"ωB97M-V": -0.4, "PBE0-D3(BJ)": -0.1, "r²SCAN-D4": 0.8, "ωB97M(2)": -0.7, "CCSD(T)": -0.9}, "spread_across_methods_in_powers_of_ten": 1.8, "in_ωB97M-V": {"set_by": "the saddle", "ΔH_kJ_per_mol": 43, "log10_of_the_prefactor_of_exp(−ΔH/RT)_per_s": 2.9}}}, "species": [{"species": "VCl4", "name": "vanadium tetrachloride", "formula": "Cl4V", "spin": "doublet", "⟨S²⟩_in_ωB97M-V": 0.76, "starts_relaxed": {"by the learned potential": 16, "by DFT, until clearly higher": 5}, "in_PBE0-D3(BJ)": {"bonds_to_the_centre": [{"ligand": "Cl", "count": 4, "distances_Å": {"V–Cl": 2.124}, "bond_order": 1.05, "relaxed_force_constant_N_per_m": 277, "ligand's_intrinsic_charge_e": -0.29}], "angles_degrees": {"Cl–V–Cl": [107, 111]}, "centre's_charge_e": {"intrinsic": 1.17, "Bader": 1.88}, "centre's_intrinsic_spin_population": 1.02, "dipole_moment_D": 0.0, "highest_filled_level_eV": -8.09, "orbital_gap_eV": 3.28, "zero_point_energy_kJ_per_mol": 14.8, "entropy_at_298_K_J_per_mol_K": 364, "strongest_harmonic_infrared_bands_[cm⁻¹,km/mol]": [[122, 6], [490, 292], [524, 110]], "atoms_Å": "V 0.000 0.000 0.000; Cl -0.163 1.701 -1.262; Cl -1.080 0.291 1.806; Cl 2.024 -0.345 0.547; Cl -0.780 -1.647 -1.091"}}, {"species": "HF", "name": "hydrogen fluoride", "formula": "HF", "smiles": "F", "spin": "singlet"}, {"species": "VFCl3", "name": "trichlorofluorovanadium", "formula": "Cl3FV", "spin": "doublet", "⟨S²⟩_in_ωB97M-V": 0.758, "starts_relaxed": {"by the learned potential": 16, "by DFT, until clearly higher": 5}, "in_PBE0-D3(BJ)": {"bonds_to_the_centre": [{"ligand": "F", "count": 1, "distances_Å": {"V–F": 1.708}, "bond_order": 0.9, "relaxed_force_constant_N_per_m": 486, "ligand's_intrinsic_charge_e": -0.42}, {"ligand": "Cl", "count": 3, "distances_Å": {"V–Cl": 2.127}, "bond_order": 1.04, "relaxed_force_constant_N_per_m": 275, "ligand's_intrinsic_charge_e": -0.3}], "angles_degrees": {"Cl–V–Cl": [107, 109], "Cl–V–F": [105, 114]}, "centre's_charge_e": {"intrinsic": 1.33, "Bader": 2.01}, "centre's_intrinsic_spin_population": 0.99, "dipole_moment_D": 0.35, "highest_filled_level_eV": -8.22, "orbital_gap_eV": 3.45, "zero_point_energy_kJ_per_mol": 17.0, "entropy_at_298_K_J_per_mol_K": 367, "strongest_harmonic_infrared_bands_[cm⁻¹,km/mol]": [[124, 9], [424, 10], [487, 173], [509, 128], [781, 178]], "atoms_Å": "V 0.000 0.000 0.000; F 0.782 -1.305 -0.776; Cl 1.012 1.857 -0.227; Cl -0.019 -0.514 2.068; Cl -2.005 0.304 -0.643"}}, {"species": "HCl", "name": "hydrogen chloride", "formula": "HCl", "smiles": "Cl", "spin": "singlet"}], "run_times": ["search over shapes, conformers and spins, with the learned potential OrbMol-v2, 4 runs (2 to 5 atoms): 9 to 21 s each on 4 vCPUs (AMD EPYC).", "PBE0-D3(BJ) relaxations and vibrations, in the DFT code, 4 runs (2 to 5 atoms): 4 to 1,385 s each on 4 vCPUs (AMD EPYC).", "single points in four functionals, with PBE0's charges and bond orders, in the DFT code, 5 runs (2 to 7 atoms): 8 to 230 s each on 4 vCPUs (AMD EPYC).", "CCSD(T) in a triple-zeta basis, and MP2 in a quadruple-zeta one, in the DFT code, 2 runs (5 atoms): 546 to 692 s each on 8 vCPUs (AMD EPYC).", "CCSD(T) in a triple-zeta basis, and MP2 in a quadruple-zeta one, in the DFT code, 2 runs (2 atoms): 3 s each on 4 vCPUs (AMD EPYC).", "search for the saddle point, with the learned potential OrbMol-v2 (7 atoms): 118 s on 4 vCPUs (AMD EPYC).", "PBE0-D3(BJ) saddle search and vibrations, in the DFT code (7 atoms): 981 s on 4 vCPUs (AMD EPYC).", "CCSD(T) in a triple-zeta basis, and MP2 in a quadruple-zeta one, in the DFT code (7 atoms): 971 s on 16 vCPUs (AMD EPYC)."]}